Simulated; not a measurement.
{"material": "amorphous La₃₁Ge₂₇Ti₂₇Ta₁₅ oxide", "nominal_atomic_percent": {"Ge": 9.25, "La": 10.62, "O": 65.75, "Ta": 5.14, "Ti": 9.25}, "how_its_cells_were_made": "The learned potential PET-MAD-S 1.6 cooled 6 melts of about 99 atoms (starting temperature 3500 to 4200 K) at 77 to 91 K/ps, with its pressure corrected to DFT's, to 45% of their starting temperature, and then to 300 K in a few ps. VASP, in r²SCAN+rVV10 without spin, then relaxed each glass's atoms and volume at 0 K. Springs kept the hot anions from pairing. So fast a quench leaves more disorder than a real glass has, and the composition may really crystallise or unmix.", "cell": "Number 2 of 6. One cell's values scatter about the glass's.", "atoms_in_the_cell": {"Ge": 9, "La": 11, "O": 65, "Ta": 5, "Ti": 9}, "structure": {"method": "A learned potential's quench, last relaxed in r²SCAN+rVV10 by our DFT code.", "cubic_cell_side_angstrom": 11.009, "positions_angstrom": {"Ge": [[1.75, 5.08, 9.88], [0.93, 9.7, 8.59], [5.91, 2.72, 10.61], [4.78, 10.84, 5.32], [7.6, 4.51, 9.31], [10.29, 3.96, 8.35], [0.42, 3.0, 5.16], [3.08, 2.72, 0.79], [8.24, 9.97, 7.31]], "La": [[5.7, 0.03, 1.95], [2.14, 1.64, 7.68], [5.46, 10.42, 8.82], [0.9, 4.52, 2.46], [5.81, 7.46, 10.79], [1.7, 0.52, 3.07], [9.37, 7.17, 8.98], [4.11, 3.03, 4.57], [10.88, 9.23, 5.57], [0.77, 7.96, 0.9], [8.31, 1.99, 6.64]], "O": [[1.86, 9.09, 4.27], [3.69, 0.97, 1.07], [9.6, 8.69, 2.13], [3.6, 2.87, 9.26], [6.11, 1.03, 10.61], [4.41, 1.06, 6.46], [4.35, 9.67, 0.08], [6.02, 3.51, 8.94], [7.15, 7.89, 3.24], [9.93, 2.36, 9.1], [5.93, 2.42, 3.05], [7.92, 6.26, 1.18], [3.27, 5.62, 9.09], [6.77, 5.25, 3.87], [1.88, 2.03, 5.21], [7.05, 6.14, 9.39], [8.74, 4.3, 5.13], [10.84, 8.53, 7.87], [3.97, 5.65, 3.99], [8.27, 6.37, 6.51], [8.13, 0.07, 2.21], [10.52, 0.65, 1.48], [4.87, 8.05, 8.53], [1.03, 3.83, 8.89], [10.54, 5.49, 7.42], [5.44, 5.54, 7.18], [0.67, 0.16, 9.6], [8.36, 4.0, 7.82], [3.06, 7.23, 6.07], [6.28, 10.52, 4.36], [10.48, 3.29, 0.65], [8.21, 9.01, 5.76], [3.91, 0.35, 3.88], [10.87, 2.47, 3.55], [2.66, 2.87, 2.54], [8.48, 3.67, 2.33], [0.69, 6.38, 10.2], [6.0, 7.09, 5.45], [2.25, 4.36, 0.41], [6.4, 3.45, 5.59], [7.45, 3.63, 10.9], [3.32, 3.72, 6.73], [10.48, 10.92, 4.08], [6.98, 0.2, 7.26], [9.94, 8.82, 10.64], [1.75, 10.0, 1.34], [9.37, 4.89, 9.89], [4.47, 8.19, 3.46], [9.66, 10.9, 6.99], [1.78, 6.76, 2.79], [9.05, 0.49, 10.5], [5.06, 9.27, 6.14], [10.21, 5.93, 1.76], [1.69, 1.71, 0.06], [3.37, 0.23, 9.12], [7.13, 9.4, 0.39], [5.07, 6.28, 1.51], [1.94, 9.0, 9.87], [8.31, 1.8, 4.32], [1.55, 10.37, 7.09], [7.75, 8.95, 8.6], [9.81, 6.96, 4.33], [4.72, 3.44, 0.62], [10.7, 2.75, 6.73], [0.52, 4.73, 4.88]], "Ta": [[2.87, 7.51, 4.15], [4.24, 4.26, 8.2], [10.68, 1.63, 10.73], [2.75, 10.68, 10.83], [8.85, 10.04, 0.65]], "Ti": [[6.71, 8.74, 4.8], [7.3, 3.31, 3.74], [8.89, 7.14, 2.63], [9.8, 5.61, 5.64], [9.5, 1.02, 3.12], [5.43, 6.43, 3.2], [4.7, 7.4, 6.89], [8.95, 4.68, 0.93], [6.91, 5.35, 5.84]]}}, "density": {"method": "The volume that VASP's r²SCAN+rVV10 gave after the learned potential's quench.", "known_error": "It was 4% from the measured density (root mean square) in 45 oxide glasses and dense films.", "g_per_cm3": 5.67}, "thermal_conductivity": {"method": "Calculated by the harmonic theory of Allen and Feldman, in r²SCAN+rVV10 without spin, by our plane-wave PAW DFT code. That relaxed the cell's atoms again at its volume, to 0.003 eV/Å, and found its force constants by perturbation theory, at 500 eV and Γ. They were interpolated to 4×4×4 wavevectors, with the long-ranged forces of the Born charges. A mode's diffusivity sums its couplings to the others by the heat flux, and we gave that sum's delta function a Gaussian's standard deviation of 1.1 meV, which is four spacings of the lower half of the modes. The modes have Bose–Einstein statistics, and the structure is frozen at every temperature. Anharmonicity, the long free paths of sound waves, any electrons' heat and a film's interfaces are left out.", "known_error": "It usually reads low, and it failed its check on films. For about 55 bulk oxide glasses at room temperature, it gave a median 0.8 of the measured value, and 0.65 to 1.1 for eight in ten. About a quarter of those were measured as diffusivities, which we multiplied by our own heat capacities. For 19 oxide and nitride films the median was 0.8 too, but that range was 0.5 to 1.6, and it predicted the changes between one laboratory's films no better than assuming none. In–Zn and In–Ga–Zn oxides read 0.45 to 0.75, and no oxide of Hf or Zr could be checked. Other temperatures are nearly unchecked, and the cold values can be much lower still, as Si₃N₄'s was at 100 K.", "at_300_k_w_per_m_k": 0.67, "along_x_y_and_z_at_300_k_w_per_m_k": [0.666, 0.658, 0.686], "by_temperature_w_per_m_k": {"100 K": 0.355, "150 K": 0.476, "200 K": 0.562, "250 K": 0.625, "300 K": 0.67, "400 K": 0.728, "500 K": 0.762, "600 K": 0.782}}, "dielectric_response": {"method": "Perturbation theory in r²SCAN+rVV10 by our DFT code, on a shifted 2×2×2 mesh, with the ions' part from the harmonic modes at Γ. One soft mode can dominate that part in a cell.", "known_error": "These weren't themselves checked against measurements. In 356 oxide cells both constants were a median 2% above those of a method in VASP, whose static constant erred by about 25% against measured oxides. That one was 1.6 to 1.8 times too high for five of nine films with much La or Zr, and only 0.4 to 0.6 of the four highest measured constants, those of Nb₂O₅, SrTa₂O₆, LaLuO₃ and a bismuth borate.", "electronic_dielectric_constant": 4.16, "static_dielectric_constant": 22.2, "mean_born_charges_e": {"Ge": 3.58, "La": 4.4, "O": -2.3, "Ta": 5.64, "Ti": 4.51}}, "run_times": ["r²SCAN+rVV10 relaxation, perturbation theory with a field and Allen–Feldman sums in our DFT code (99 atoms): 734 s on 16 vCPUs (AMD EPYC)."]}